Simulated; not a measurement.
{"property": "formation energy and charge levels of a defect in a 2D semiconductor or insulator", "host": "monolayer MoS₂ (2H)", "formula": "MoS2", "defect": "Re on a site of Mo beside P on a site of S", "symbol": "Re_Mo–P_S", "series": ["Atoms on a site of Mo, beside P on a site of S, in monolayer MoS₂, with what is put in changing", "Monolayers with Re on the site of a cation beside P on the site of an anion, with the host changing"], "method": "Plane-wave PAW DFT in our DFT code, on a free-standing monolayer that repeats only in its plane, with no symmetry and no vibrations. r²SCAN+rVV10 made 61 rough relaxations in a cell of 48 sites at one k-point, from different sites, remade bonds, random moves and net spins, and from the lowest neutral shapes among 120 relaxations in a learned potential. The search had no starts from the learned potential PET-MAD. In 3,051 other cases its starts gave a neutral form over 0.1 eV (4% of a typical gap) below the other first starts' in 1.0%, and such a form of another defect in 2.4%. That test covered only neutral states. r²SCAN+rVV10 relaxed the lowest few at each charge in the main cell of 108 sites at Γ, and HSE06, which has no dispersion here, relaxed the lowest few of those, and each charge's shape at the next. r²SCAN+rVV10 also tried HSE06's lowest. rev-vdW-DF2 relaxed only r²SCAN+rVV10's lowest, or failing that HSE06's. Each of these three functionals has its own lattice, which is held. Forces were brought under 0.025 eV/Å. The charges from −2 to +2 were tried. The screened hybrid is a single point on HSE06's structure. It is r²SCAN with a share of exact exchange that follows the sheet's calculated screening, from 6% at short range to 100% at long range. Spin–orbit coupling is only in the values that name it, which are single points with any moment along the normal. Each listed charge's lowest state in the main cell was tested by our DFT code's search for lower electronic states. A charged cell is corrected to a lone defect by our own form of the dielectric-slab correction (after Komsa and others, Phys. Rev. X 4, 031044), with r²SCAN+rVV10's static polarisabilities and the far atoms' potentials.", "lab_check_and_known_error": "This kind missed its lab check for levels, sites and ionisation energies, and passed it for the type of doping. The levels were measured by tunnelling in Mo and W dichalcogenides on substrates, while these sheets are free, and are themselves uncertain by 0.1 to 0.35 eV. With spin–orbit shifts added, HSE06's one-electron levels missed 21 measured depths by 0.30 eV on average (14% of the gap, against a mark of 10%), mostly by being shallower, and ordered 87% of clearly different pairs rightly. Its charge transition levels missed 12 by 0.29 eV (15%), the screened hybrid's by 0.27 (14%), and both ordered only 55% rightly. HSE06 had the measured type of doping in 24 of 26 cases, and the site, shape or spin in 10 of 14, some of them measured on thicker crystals, and two hosts' ionisation energies missed by 3% on average. Before doubtful measurements were set aside those were 25 of 29, 10 of 15 and, for three hosts, 6%. No formation energy was checked against a measurement. In r²SCAN+rVV10, and mostly in Mo and W dichalcogenides, a cell about twice as large moved formation energies and levels by 0.02 eV on average (under 1% of the mean energy or gap), though a shallow carrier's can move by 0.2. In that functional VASP repeated 49 formation energies to 0.02 eV on average (0.7% of their mean size), and 99 levels to under 0.01 eV (0.3% of the gap). In 59 cases from across this kind, a search with three times the starts found an HSE06 state that was over 0.1 eV lower (4% of a typical gap) at 10 of 195 charges, by up to 0.85 eV, though at none in a Mo or W dichalcogenide.", "definitions": "A defect counts as named while its guests stay near their sites and no other atom leaves its own by most of a bond. Other defects of the same atoms, such as swaps, weren't searched in full. Charge transition levels are thermodynamic, between the lowest shapes and spins found at each charge, and include the weakly screened energy of charging a sheet in vacuum. Of the band gaps, only the screened hybrid's and G₀W₀'s have that energy too, so a level just beyond another method's edge (a negative depth) can be inside a free sheet's gap. The screened hybrid's depths can be a few tenths of an eV too large, as its gap is mostly wider than G₀W₀'s and lacks spin–orbit coupling. A substrate or a dielectric would narrow the gap, and make donors and acceptors shallower. A carrier spreads over the cell if its mean weight on the outer half of the atoms is over 60% of that on all. A charge that is only such a carrier isn't counted, and a method that doesn't hold a charge has no value for its levels. A defect that is positive at mid-gap acts as a donor, and one that is negative as an acceptor, while a neutral one may still be a deep trap. There two charges are given where a level lies within 0.1 eV, and a neutral defect's spread carrier counts as given up. The screening length is 2π times the in-plane polarisability. One-electron levels are Kohn–Sham eigenvalues above that method's valence band, aligned by the far atoms with no charge correction. They're among the ten bands on either side of the last filled one, less those that spread over the cell. Without spin or spin–orbit coupling each holds two electrons. HSE06's solid reservoirs have r²SCAN+rVV10's cells, which are scaled to its own minimum unless they hold layers, chains or molecules. In a limit that is rich in one of the host's elements, the monolayer sets the other's, and no further compound is considered. A method in which the monolayer is unstable against its elements has no such limits. Heights count from the bent sheet, and nearest atoms are in Å from the defect's middle, with z along the normal. Moments are Hirshfeld's. A small v is a vacancy.", "notes": ["HSE06 suits metals poorly, so its formation energies that rest on metallic Re are less sure, though the levels don't rest on that. In HSE06, r²SCAN+rVV10 and rev-vdW-DF2 that metal has a cohesion of about 6.8, 8.0 and 8.1 eV an atom.", "At the charge +2, HSE06 didn't hold a further hole at the defect.", "At the charge -1, HSE06 didn't hold a further electron at the defect.", "At the charge -2, r²SCAN+rVV10 didn't hold a further electron at the defect.", "In the screened hybrid the charge +1 is stable over less than 0.15 eV, which is within the method's error."], "host_values": {"lattice_constants_Å": {"HSE06": [3.15], "r²SCAN+rVV10": [3.172], "rev-vdW-DF2": [3.17]}, "bonds_in_HSE06_Å": {"Mo–S": [2.39]}, "band_gap_eV": {"HSE06": 2.22, "screened hybrid": 2.75, "r²SCAN+rVV10": 1.77, "rev-vdW-DF2": 1.73, "r²SCAN+rVV10 with spin–orbit coupling": 1.73, "G₀W₀ from r²SCAN, on HSE06's structure": 2.49}, "valence_band_from_the_vacuum_eV": {"HSE06": -6.38, "screened hybrid": -6.66, "r²SCAN+rVV10": -6.16, "rev-vdW-DF2": -6.16, "r²SCAN+rVV10 with spin–orbit coupling": -6.12}, "static_screening_length_in_r²SCAN+rVV10_Å": 42.2, "formation_energy_eV_per_formula_unit": {"HSE06": -2.92, "r²SCAN+rVV10": -2.78, "rev-vdW-DF2": -2.68}}, "formation_energy_when_neutral_eV": {"from hcp Re, black P, bcc Mo and α-S": {"HSE06": 2.02, "r²SCAN+rVV10": 2.22, "rev-vdW-DF2": 2.1}, "on the two limits": "They are lower bounds, since a guest's own compounds with the host's elements may form first, which can raise them by several eV.", "Mo-rich, with Re from hcp Re and P from black P": {"HSE06": 0.56, "r²SCAN+rVV10": 0.83, "rev-vdW-DF2": 0.77}, "S-rich, with Re from hcp Re and P from black P": {"HSE06": -0.9, "r²SCAN+rVV10": -0.56, "rev-vdW-DF2": -0.57}}, "energy_to_part_it_into_its_two_neutral_defects_eV": {"HSE06": 1.96, "r²SCAN+rVV10": 1.79, "rev-vdW-DF2": 1.83}, "charge_with_the_Fermi_level_at_mid_gap": {"HSE06": "0", "screened hybrid": "0", "r²SCAN+rVV10": "0", "rev-vdW-DF2": "0"}, "charges_stable_within_the_gap": {"HSE06": [0], "screened hybrid": [1, 0]}, "charge_transition_levels": [{"transition": "(+1/0)", "from_the_vacuum_eV": {"HSE06": -6.61, "screened hybrid": -6.58}, "above_the_valence_band_eV": {"HSE06": -0.23, "screened hybrid": 0.08}, "below_the_conduction_band_eV": {"HSE06": 2.45, "screened hybrid": 2.68}}], "agreement_of_the_methods": "HSE06, r²SCAN+rVV10 and rev-vdW-DF2 agree on the sign of the formation energy from the elements, and span 0.20 eV, or 9% of the largest. HSE06, screened hybrid, r²SCAN+rVV10 and rev-vdW-DF2 agree on its charge at mid-gap. From the vacuum, the 2 functionals' (+1/0) levels span 0.03 eV, or 1% of HSE06's gap.", "states": [{"charge": 1, "method": "HSE06", "net_spin_μB": 1, "structure": "One Re lies on a site of Mo, with 1 P at 2.36 Å, 5 S at 2.37 Å and 6 Mo at 3.14 (×2) and 3.17 (×4) Å. One P lies 0.06 Å inwards from a site of S, with 1 Re at 2.36 Å and 2 Mo at 2.37 Å. The two sites are 2.39 Å apart. The Re and the P are 2.36 Å apart.", "largest_moments_μB": ["P 0.35", "Mo 0.15", "Mo 0.15"], "Bader_charges_e": ["Re +0.92", "P -0.27"], "one_electron_levels_in_the_gap_eV": {"HSE06": ["0.43: down, empty, 42% on Mo, 31% on P, 25% on S"]}, "charge_correction_eV": 0.77, "nearest_atoms": ["Re 0.00 -0.91 -0.01", "P 0.00 0.91 1.50", "S 0.00 0.90 -1.53", "Mo -1.60 1.82 0.01", "Mo 1.60 1.82 0.01", "S 1.58 -1.80 -1.54", "S -1.58 -1.80 -1.54", "S 1.57 -1.80 1.54", "S -1.57 -1.80 1.54", "Mo 1.57 -3.62 0.00", "Mo -1.57 -3.62 0.00", "S 1.58 3.66 1.55", "S -1.58 3.66 1.56", "Mo 3.16 -0.90 0.00", "Mo -3.16 -0.90 0.00", "S 3.19 0.91 1.55", "S -3.19 0.91 1.55"]}, {"charge": 0, "method": "HSE06", "net_spin_μB": 0, "structure": "One Re lies on a site of Mo, with 5 S at 2.37 Å, 1 P at 2.42 Å and 6 Mo at 3.13 (×3) and 3.15 (×3) Å. One P lies 0.05 Å outwards from a site of S, with 1 Re at 2.42 Å and 2 Mo at 2.43 Å. The two sites are 2.39 Å apart. The Re and the P are 2.42 Å apart.", "Bader_charges_e": ["Re +0.91", "P -0.33"], "one_electron_levels_in_the_gap_eV": {"HSE06": [], "r²SCAN+rVV10 with spin–orbit coupling": []}, "nearest_atoms": ["Re 0.00 -0.90 -0.03", "P 0.00 0.90 1.59", "S 1.55 -1.79 1.52", "S -1.55 -1.79 1.52", "S 0.00 0.89 -1.57", "S 1.58 -1.80 -1.56", "S -1.58 -1.80 -1.56", "Mo 1.57 1.81 -0.03", "Mo -1.57 1.81 -0.03", "S -1.57 3.62 1.53", "S 1.57 3.62 1.53", "S -3.14 0.91 1.54", "S 3.14 0.91 1.54", "Mo 1.57 -3.62 -0.01", "Mo -1.57 -3.62 -0.01", "Mo 3.15 -0.90 -0.01", "Mo -3.16 -0.90 -0.01"]}], "run_times": ["r²SCAN+rVV10 single point in our DFT code (48 atoms): 16 s on 4 vCPUs (AMD EPYC).", "r²SCAN+rVV10 rough relaxations of the search, up to eight in turn, in our DFT code, 14 runs (48 atoms): 70 to 1,471 s each on 4 vCPUs (AMD EPYC 9755).", "relaxations with a learned potential, and not DFT (48 atoms): 3 s on one shared H100.", "r²SCAN+rVV10 single point in our DFT code, 3 runs (108 atoms): 25 to 48 s each on 16 vCPUs (AMD EPYC, AMD EPYC 9755).", "r²SCAN+rVV10 relaxation in our DFT code, 7 runs (108 atoms): 75 to 212 s each on 16 vCPUs (AMD EPYC 9755).", "HSE06 single point in our DFT code (108 atoms): 13 s on one H200.", "HSE06 relaxation in our DFT code, 4 runs (108 atoms): 13 to 21 s each on one H100.", "HSE06 search for a lower electronic state in our DFT code, 2 runs (108 atoms): 31 to 35 s each on one H100.", "screened hybrid single point in our DFT code (108 atoms): 22 s on one H200.", "screened hybrid single point with a search for a lower electronic state in our DFT code, 2 runs (108 atoms): 38 to 74 s each on one H100.", "rev-vdW-DF2 single point in our DFT code (108 atoms): 21 s on 16 vCPUs (AMD EPYC).", "rev-vdW-DF2 relaxation with a search for a lower electronic state in our DFT code, 2 runs (108 atoms): 78 to 321 s each on 16 vCPUs (AMD EPYC 9755).", "r²SCAN+rVV10 search for a lower electronic state in our DFT code (108 atoms): 411 s on 16 vCPUs (AMD EPYC 9755).", "r²SCAN+rVV10 spin–orbit single point in our DFT code (108 atoms): 10 s on one H200.", "r²SCAN+rVV10 spin–orbit single point with a search for a lower electronic state in our DFT code (108 atoms): 17 s on one H100."]}